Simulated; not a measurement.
{"formula": "Na2LiRhH4", "space_group": "Cmcm", "property": "band gap", "method": {"name": "HSE06, without phonons or spin–orbit coupling, but for the values that name the coupling", "program": "dft", "known_error": "In our tests on 13 compounds of Ru, Rh or Os without moments, to which it gave under 2.3 eV, HSE06's gap was always wider than the measured one, by 0.35 eV on average."}, "notes": ["HSE06's band edges were sought on its k-mesh, at points where the ground state's bands lie at or near their edges, and where its own levels pointed to a narrower gap. So a place that symmetry doesn't fix is usually taken from those bands, and is only rough.", "Coordinates of k are in the reciprocal axes of the conventional cell."], "values": {"band_gap_eV": 1.45, "gap_type": "indirect", "valence_top_at": "near k = (0.5, 0.25, 0)", "conduction_bottom_at": "near k = (0.56, 0, 0)", "least_direct_gap_eV": 1.51, "least_direct_gap_at": "near k = (0.55, 0.01, 0.01)", "band_gap_with_spin_orbit_eV": 1.43}, "structure": {"cell": {"a": 4.273, "b": 9.109, "c": 9.888}, "sites": [["Na", "8f", 0, 0.1642, 0.0773], ["Li", "4c", 0, 0.4816, 0.25], ["Rh", "4c", 0, 0.7945, 0.25], ["H", "8f", 0, 0.0738, 0.6356], ["H", "8f", 0, 0.3363, 0.6301]], "relaxed_in": "r²SCAN", "starting_structure": "a calculated one, made by putting other elements into a structure from the Materials Project or the Crystallography Open Database and relaxing it with the learned potential PET-OMat"}, "ground_state": {"method": "r²SCAN", "program": "dft", "energy_above_hull_meV_per_atom": 25, "band_gap_eV": 0.92, "magnetic_order": "none"}, "notes_on_the_results": {"notes": ["At their nearest, the two edges' k-points lie 0.19 Å⁻¹ apart.", "The gap with spin–orbit coupling is HSE06's, less the 0.02 eV that the coupling takes from the gap in r²SCAN on this structure."]}, "run_times": {"this_property": ["HSE06 single point with band energies (16 atoms, 96 k-points, bands at 4 k-points): 13 s on 16 vCPUs (AMD EPYC).", "r²SCAN+SOC single point with band energies (16 atoms, 48 k-points, with a search for the band edges over many further k-points): 8 s on 16 vCPUs (Intel Xeon).", "Together these used 5.6 vCPU-minutes.", "Of these, the runs added for a study of the band edges with spin–orbit coupling (methods run: r²SCAN+SOC) used 2.1 vCPU-minutes.", "A calculation may also rest on runs that weren't added for it."]}}